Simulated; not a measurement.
{"formula": "Ca2AgAu4Zn3", "space_group": "P-4m2", "property": "Mössbauer parameters", "of": {"nucleus": "197Au"}, "method": {"name": "r²SCAN", "program": "dft", "known_error": "Those of linear gold(I) were 11 to 38% too small, and those of square-planar gold(III) up to 1.9 mm/s off, most of all where the measured one is near zero."}, "notes": ["Spin–orbit coupling is left out, which can move the gradients at and beside Au. In our tests it moved some heavy elements' by next to nothing, and Bi's in Bi₂Se₃ by over half.", "The line was fitted to shifts from −1.47 to +2.45 mm/s, so one outside that range may be further off."], "caution": "Some of these results are doubtful; see the notes after them.", "values": {"sites": {"Au1": {"isomer_shift_mm_per_s": null, "quadrupole_splitting_mm_per_s": 0.41, "Vzz_1e21_V_per_m2": 3.88, "asymmetry": 0, "Vzz_axis": "along c"}, "Au2": {"isomer_shift_mm_per_s": null, "quadrupole_splitting_mm_per_s": 0.22, "Vzz_1e21_V_per_m2": 2.11, "asymmetry": 0, "Vzz_axis": "along c"}, "Au3": {"isomer_shift_mm_per_s": null, "quadrupole_splitting_mm_per_s": -1.92, "Vzz_1e21_V_per_m2": -18.1, "asymmetry": 0.06, "Vzz_axis": "along c (towards a neighbouring Zn)"}}}, "structure": {"cell": {"a": 4.174, "c": 11.625}, "sites": [["Ca", "2g", 0, 0.5, 0.2523], ["Ag", "1a", 0, 0, 0], ["Au", "1c", 0.5, 0.5, 0.5], ["Au", "1d", 0, 0, 0.5], ["Au", "2g", 0, 0.5, 0.8477], ["Zn", "1b", 0.5, 0.5, 0], ["Zn", "2g", 0, 0.5, 0.6327]], "relaxed_in": "r²SCAN", "starting_structure": "a calculated one from the Alexandria database"}, "ground_state": {"method": "r²SCAN", "program": "dft", "energy_above_hull_meV_per_atom": 52, "magnetic_order": "none"}, "notes_on_the_results": {"notes": ["The parameters are for atoms at rest. Velocities are for the γ ray of 77.3 keV. The splitting has the sign of eQVzz, for the ground level's tabulated quadrupole moment Q of +547 mb (Stone, IAEA, INDC(NDS)-0833, 2021). A site's number counts its element's sites in the structure's order.", "At Au1 the isomer shift comes out as +3.20 mm/s.", "At Au1, a coarser mesh of k-points changes the quadrupole splitting by 0.04 mm/s.", "At Au2 the isomer shift comes out as +3.16 mm/s.", "At Au2, a coarser mesh of k-points changes the quadrupole splitting by 0.01 mm/s.", "At Au3 the isomer shift comes out as +5.28 mm/s.", "At Au3, a coarser mesh of k-points changes the quadrupole splitting by 0.11 mm/s.", "By Löwdin's projections in the DFT code, Au1's d orbitals hold 9.77 electrons, and dxy + dx²−y² − (dxz + dyz)/2 − dz² is 0.00, with z along the axis of Vzz; Au2's d orbitals hold 9.77 electrons, and dxy + dx²−y² − (dxz + dyz)/2 − dz² is 0.00, with z along the axis of Vzz; Au3's d orbitals hold 9.76 electrons, and dxy + dx²−y² − (dxz + dyz)/2 − dz² is +0.01, with z along the axis of Vzz. These counts move charge from anions to cations, so they compare only between sites with like neighbours, and to about 0.03 electron. A positive imbalance makes Vzz more positive, but uneven p orbitals, which aren't counted, often outweigh it.", "The isomer shift is against a source in Pt, from the density at the nucleus by a straight line that is fitted to the measured shifts of 12 sites. It misses those by nearly a fifth of their range, so the shift isn't given as a value."]}, "run_times": {"this_property": ["r²SCAN single point with electric field gradients (10 atoms, 1,960 k-points): 3.8 min on 4 vCPUs (Intel Xeon).", "r²SCAN single point with electric field gradients on a coarser k-mesh as a check (10 atoms, 968 k-points): 42 s on 4 vCPUs (Intel Xeon).", "r²SCAN single point (10 atoms, 432 k-points): 44 s on 4 vCPUs (AMD EPYC).", "Together these used 21 vCPU-minutes."]}}